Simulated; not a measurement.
{"formula": "Ba3Fe2Ta6O21", "space_group": "C2/c", "property": "relaxed structure and formation energy", "method": {"name": "r²SCAN+U (U = 2.5 eV on Fe)", "program": "dft", "known_error": "On oxides and halides with a U in our tests, it missed measured formation enthalpies by 0.03 eV per atom and volumes by 1% on average. Its competing phases and elements may have used any of our builds. Put on one zero, their energies agreed within 0.13 meV per atom in nine of ten, but about one magnetic run in fifty ended in another state."}, "notes": ["A learned potential took the relaxation's first steps, and DFT finished it. No distortion of lower symmetry was looked for, except any that an order of spins or orbitals brings, so the crystal may be unstable against one.", "The values with spin–orbit coupling rest on a further run, with no atom moved and the spins started along c. All the others leave it out.", "The hull is built from a list of measured and predicted phases of these elements, in the same method. Most of those were relaxed by a learned potential and then loosely by DFT, which in a few left the potential's cell as it was.", "The energies of the metals with a U, and of O₂, F₂ and Cl₂, each have a shift that is fitted to measured formation enthalpies.", "A label such as Ba1 counts that element's sites, in the structure's order.", "The formation energy is relative to bcc Ba, Fe's fitted energy, bcc Ta and O₂'s fitted energy.", "Our list of phases has no other structure of this formula, so none was compared.", "The relaxed crystal is itself among the listed phases, one from the Materials Project.", "In our tests on oxides, the gap in r²SCAN with a U missed measured ones by 0.5 eV on average, and was about as often too wide as too narrow.", "r²SCAN+U can choose the wrong magnetic order, or give one to a crystal that really has none."], "structure": {"cell": {"a": 15.875, "b": 9.107, "c": 11.958, "beta": 90.17}, "sites": [["Ba", "4e", 0, 0.1022, 0.25], ["Ba", "8f", 0.2083, 0.3035, 0.7502], ["Fe", "8f", 0.1236, 0.3776, 0.4075], ["Ta", "8f", 0.0019, 0.2549, 0.9072], ["Ta", "8f", 0.1224, 0.3794, 0.0965], ["Ta", "8f", 0.1697, 0.0099, 0.5009], ["O", "4e", 0, 0.701, 0.25], ["O", "8f", 0.0019, 0.2939, 0.0722], ["O", "8f", 0.0833, 0.1016, 0.6003], ["O", "8f", 0.0836, 0.1016, 0.9], ["O", "8f", 0.0991, 0.4005, 0.5766], ["O", "8f", 0.1016, 0.3964, 0.9251], ["O", "8f", 0.1032, 0.3915, 0.2489], ["O", "8f", 0.1575, 0.1754, 0.0955], ["O", "8f", 0.157, 0.1708, 0.3997], ["O", "8f", 0.2414, 0.4288, 0.1012], ["O", "8f", 0.244, 0.4275, 0.3989]], "relaxed_in": "r²SCAN+U (U = 2.5 eV on Fe)", "before_relaxation": {"source": "a calculated one from the Materials Project", "space_group": "C2/c", "cell": {"a": 16.039, "b": 9.2, "c": 12.106, "beta": 90.28}, "sites": [["Ba", "4e", 0, 0.0995, 0.25], ["Ba", "8f", 0.2069, 0.2996, 0.7496], ["Fe", "8f", 0.1234, 0.3782, 0.4082], ["Ta", "8f", 0.0017, 0.256, 0.9082], ["Ta", "8f", 0.1225, 0.3781, 0.097], ["Ta", "8f", 0.1697, 0.0098, 0.5008], ["O", "4e", 0, 0.7065, 0.25], ["O", "8f", 0.0017, 0.294, 0.0736], ["O", "8f", 0.0831, 0.1019, 0.599], ["O", "8f", 0.0829, 0.1018, 0.9023], ["O", "8f", 0.099, 0.4008, 0.5766], ["O", "8f", 0.1007, 0.3967, 0.9253], ["O", "8f", 0.1061, 0.3928, 0.2492], ["O", "8f", 0.157, 0.1751, 0.0962], ["O", "8f", 0.1575, 0.1708, 0.4005], ["O", "8f", 0.2417, 0.4258, 0.0986], ["O", "8f", 0.244, 0.4273, 0.3999]]}}, "values": {"formation_energy_eV_per_atom": -3.103, "energy_above_hull_meV_per_atom": 17, "band_gap_eV": 2.73, "gap_is_direct": false, "least_direct_gap_eV": 2.87, "density_g_per_cm3": 7.47, "volume_Å3_per_atom": 13.51, "magnetic_order": "antiferromagnetic", "kind_of_order_is_decided_in_this_method": true, "net_moment_μB_per_formula_unit": 0.0, "formation_energy_with_spin_orbit_eV_per_atom": -3.1, "band_gap_with_spin_orbit_eV": 2.72, "dimensions_of_bonding": 3, "is_polar": false, "nearest_neighbours_Å": {"Ta–O": 1.85, "Fe–O": 1.93, "Ba–O": 2.75}, "neighbours": {"Ba1 and Ba2": "12 O at 2.75 to 3.31 Å [more O from 3.48 Å]", "Fe": "6 O at 1.93 to 2.15 Å [FeO₆ octahedron, uneven bonds, angles 75 to 102°]", "Ta1, Ta2 and Ta3": "6 O at 1.85 to 2.09 Å [TaO₆ octahedron, uneven bonds, angles 75 to 104°]", "O1": "2 Ta at 1.92 Å (156° apart) and 2 Ba at 3.31 Å", "O2 and O6": "2 Ta at 2.00 to 2.08 Å, 1 Fe at 2.10 to 2.15 Å and 1 Ba at 2.75 to 2.82 Å", "O3, O4 and O10": "2 Ta at 1.91 to 2.08 Å (139 to 141° apart) and 2 Ba at 2.88 to 3.24 Å", "O5": "2 Ta at 2.05 and 2.09 Å, 1 Fe at 2.07 Å and 1 Ba at 2.84 Å", "O7, O9 and O11": "1 Ta at 1.85 to 1.91 Å, 1 Fe at 1.93 to 1.97 Å (Ta–O–Fe 137 to 160°) and 2 Ba at 2.80 to 3.24 Å", "O8": "2 Ta at 1.94 and 2.04 Å (145° apart) and 2 Ba at 2.82 and 3.18 Å"}, "shortest_distances_of_other_pairs_Å": {"Fe–Ta": 3.16, "Ta–Ta": 3.17, "Ba–Ta": 3.65, "Ba–Fe": 3.66}, "lowest_mixture_of_other_formulas": [{"formula": "BaTa2O6", "space_group": "Pbam", "share_of_atoms": 0.844, "formation_energy_eV_per_atom": -3.382, "structure_is_by_analogy": true}, {"formula": "Fe2O3", "space_group": "R-3c", "share_of_atoms": 0.156, "formation_energy_eV_per_atom": -1.703, "structure_is_from": "the Materials Project"}], "energy_above_that_mixture_meV_per_atom": 17}, "notes_on_the_results": {"notes": ["Through its 12 O, Ba1 shares faces with 2 Fe and 2 Ta, edges with 4 Ba and 6 Ta, and corners with 2 Ba and 2 Ta. Through its 12 O, Ba2 shares faces with 1 Fe and 3 Ta, edges with 4 Ba, 1 Fe and 5 Ta, and corners with 2 Ba, 1 Fe and 1 Ta. Through its 6 O, Fe shares faces with 2 Ba, edges with 1 Ba and 2 Ta, and corners with 1 Ba and 5 Ta. Through its 6 O, Ta1 shares faces with 2 Ba, edges with 1 Ba, 1 Fe and 1 Ta, and corners with 1 Ba, 1 Fe and 4 Ta (Ta–O–Ta 138 to 156°). Through its 6 O, Ta2 shares faces with 2 Ba, edges with 1 Ba, 1 Fe and 1 Ta, and corners with 1 Ba, 2 Fe and 3 Ta (Ta–O–Ta 138 to 145°). Through its 6 O, Ta3 shares edges with 6 Ba, and corners with 2 Fe and 4 Ta (Ta–O–Ta 139 to 145°).", "Occupations of the d shells' natural orbitals, out of 1 for each spin, with U = 2.5 eV on Fe: Fe, majority 1.00 × 3, 0.99 × 2 and minority 0.25, 0.24, 0.10, 0.09, 0.08.", "The band gap is indirect, from the zone-boundary point k = (0.5, 0.5, −0.5) to Γ. The least direct gap lies at the zone-boundary point k = (0.5, 0.5, 0). Here k is in the reciprocal axes of the conventional cell."]}, "run_times": {"relaxation_and_ground_state": ["The learned potential PET-OMat, first guess at the structure, which DFT may not use (64 atoms): 11 s on 4 vCPUs (Intel Xeon).", "r²SCAN+U single point, 10 runs: from 21 s (64 atoms, 9 k-points, light settings) to 2.3 min (128 atoms, 6 k-points, spin-polarised, light settings) on 4 vCPUs, summing to 10 min.", "r²SCAN+U single point, 2 runs (spin-polarised): 5 s (128 atoms, 6 k-points, light settings) and 6 s (64 atoms, 48 k-points) on one H100 GPU.", "r²SCAN+U single point, 4 runs (spin-polarised): from 28 s (64 atoms, 9 k-points, light settings) to 96 s (64 atoms, 48 k-points) on 16 vCPUs (AMD EPYC), summing to 4.0 min.", "r²SCAN+U relaxation (64 atoms, 18 k-points, spin-polarised, 6 steps): 40 s on 16 vCPUs (AMD EPYC).", "r²SCAN+U single point with band energies, 3 runs (64 atoms, spin-polarised): from 28 s (9 k-points, bands at 10 k-points) to 2.3 min (48 k-points, bands at 15 k-points) on 16 vCPUs, summing to 4.5 min.", "r²SCAN+U single point with band energies (64 atoms, 48 k-points, bands at 56 k-points, spin-polarised): 10 s on one H100 GPU.", "r²SCAN+U+SOC single point with band energies (64 atoms, 9 k-points, bands at 10 k-points): 91 s on 16 vCPUs (AMD EPYC).", "Together these used 3.6 vCPU-hours and 22 s of an H100."]}}